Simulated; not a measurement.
{"formula": "Cs3Pb2PaS6", "space_group": "C2/m", "property": "spin–orbit splittings at the band edges", "method": {"name": "r²SCAN with spin–orbit coupling", "program": "dft", "known_error": "In our tests on 11 semiconductors with no atom heavier than tellurium, r²SCAN's split-off energies were typically 5% under the measured ones (in Carrier and Wei, arXiv:cond-mat/0403409), while its gaps are usually too narrow, and its spin splittings have had only one test against measurement (Sakano et al., arXiv:1205.3005)."}, "notes": ["The bands, and so the gap, were made self-consistent with spin–orbit coupling, with no atom moved.", "The crystal has an inversion, which with time reversal keeps every level twofold, so no band's spins are split.", "Coordinates of k are in the reciprocal axes of the conventional cell.", "The remaining notes are on the crystal's structure and ground state.", "Few compounds of Pa have been made, so a missing competing phase is likelier than usual.", "Without spin–orbit coupling, the gap in r²SCAN+rVV10 of a compound of Pb, Bi or Po can be far wider than the real one, as it is in PbTe and Bi₂Te₃.", "With spin–orbit coupling a gap in r²SCAN+rVV10 is usually too narrow, so it needn't be nearer the real one than the gap without."], "values": {"r²SCAN_gap_without_the_coupling_eV": 1.87, "r²SCAN_gap_with_the_coupling_eV": 1.71, "valence_top_at": "zone-boundary point k = (0, 0, 0.5)", "conduction_bottom_at": "zone-boundary point k = (0.5, 0.5, 0)", "valence_spin_splitting_meV": 0, "valence_spin_splitting_coefficient_α_eV_Å": 0, "conduction_spin_splitting_meV": 0, "conduction_spin_splitting_coefficient_α_eV_Å": 0}, "structure": {"cell": {"a": 7.384, "b": 12.72, "c": 8.26, "beta": 106.97}, "sites": [["Cs", "2a", 0, 0, 0], ["Cs", "4g", 0, 0.3211, 0], ["Pb", "4h", 0, 0.1654, 0.5], ["Pa", "2d", 0, 0.5, 0.5], ["S", "4i", 0.2649, 0, 0.6933], ["S", "8j", 0.2125, 0.3491, 0.6867]], "relaxed_in": "r²SCAN+rVV10", "starting_structure": "a calculated one from the Alexandria database"}, "ground_state": {"method": "r²SCAN+rVV10", "program": "dft", "energy_above_hull_meV_per_atom": 0, "magnetic_order": "none"}, "notes_on_the_results": {"notes": ["Without the coupling, the conduction edge at the zone-boundary point k = (0.5, 0.5, 0) has three levels within 294 meV. With it, the second pair of levels there lies 286 meV higher than the first, and the third 403 meV higher. The closest fit to one threefold level has a split-off energy of 269 meV. That doesn't count as a value, since they may be unrelated f levels of Pa.", "Without the coupling, the valence edge isn't a threefold level that lies clear of the other bands, so it gets no split-off energy."]}, "run_times": {"this_property": ["r²SCAN single point, 2 runs (12 atoms): 14 s (3×3×3 k-mesh) and 33 s (5×5×5 k-mesh) on 4 vCPUs (Intel Xeon).", "r²SCAN single point with band energies, 2 runs (12 atoms, 3×3×3 k-mesh): 11 s (bands at 45 k-points) and 12 s (bands at 77 k-points) on 16 vCPUs (Intel Xeon).", "r²SCAN single point with band energies (12 atoms, 3×3×3 k-mesh, bands at 10 k-points): 16 s on 4 vCPUs (Intel Xeon).", "r²SCAN+SOC single point with band energies (12 atoms, 3×3×3 k-mesh, with a search for the band edges over many further k-points): 10 s on 16 vCPUs (AMD EPYC).", "Together these used 13 vCPU-minutes."]}}